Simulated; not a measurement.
{"fragment": "CO", "formula": "CO", "covered_by": "CO*, 12 in the cell, or 10.7 a nm²", "face": "Mo(110)", "about": "Part of a network of reactions for the thermal atomic layer deposition of Mo on itself. The slab was cut from the crystal at rev-vdW-DF2's lattice (a = 3.149 Å), and is 6.7 Å thick, with its lowest 50% of atoms held. In rev-vdW-DF2's tests of this slab with Cl, CO and an adatom, a finer k-mesh than the energies' moved an energy of adsorption by up to 0.03 eV (1.5%), a wider cell (where the site was the same) by 0.02 eV (0.8%), and more held layers by 0.02 eV (0.9%), where the percentages are of those energies' mean size. ", "method": "Plane-wave PAW DFT in our DFT code. rev-vdW-DF2 made the structures and vibrations, from starts that learned potentials proposed, and r²SCAN+rVV10, optB88-vdW and RPBE are single points on those structures. optB88-vdW is close kin to rev-vdW-DF2, so their agreement shows little. RPBE has no dispersion, so it binds large fragments too weakly, to the slab and to each other. A star marks what is adsorbed. Energies are electronic, with no zero-point energy unless they say so. PET-MAD ran with D3 dispersion. The slab is Mo64, with its lowest 32 atoms held, in a cell of 1.12 nm² by 22.5 Å, with a dipole correction. Its k-mesh is 2×2 shifted for structures and 3×3 for energies, which are extrapolated from a Gaussian smearing of 0.2 eV. Each energy had a search for lower electronic states. rev-vdW-DF2's also tested for a magnet, and the other methods have spin only where it found one. In a bond or a structure the slab's atoms are marked (s) and the layer's (l), and z is from the slab's highest atom under the layer alone. Atoms count as bonded within 1.22 times the sum of their covalent radii plus 0.1 Å, and hollows of different stacking aren't told apart. Wavenumbers are with the slab held still, so by the reduced mass the stretch of a bond to one of its atoms is too low, by up to about half where that atom is much the lighter. The layer is held still too, so the stretch of a heavy atom's bond to one of its light atoms can be several times too low. The layer's copies are spectators, and whatever the equation names is added to them. Every structure has that same count, which stay whole on the slab but are arranged anew, and its energy is taken against the layer alone, as its own search arranged it, which needn't be the lowest way. What is added can squeeze the spectators into the rest of a small cell, which can cost more than on a wide face at this coverage. Only a metal atom that is added, bare or in a complex, may bond to spectators, and not if one of its ligands is their like. Any other bond to one counts as another species, and so as another step. Whether such a layer would form, or last at a process's temperature, isn't tested here.", "the_layer_alone_in_rev-vdW-DF2": {"copies_by_their_bonds": {"C to 1 Mo": 8, "C to 3 Mo": 4}}, "known_errors": ["Against 9 binding energies of H, O and small molecules on Ru, Rh and Ir, derived from measurements, the mean absolute error was 0.33 eV (29% of the mean size) in rev-vdW-DF2, 0.49 (43%) in r²SCAN+rVV10, 0.33 (29%) in optB88-vdW and 0.29 (25%) in RPBE. In rev-vdW-DF2, all of them were too strong. RPBE's error is mostly that of NH₃ and two alkanes, which it binds too weakly or not at all. In rev-vdW-DF2, 7 differences between them of over 0.2 eV (0.61 on average) were 25% off, and 100% had the right sign. So rev-vdW-DF2 missed our pass mark (0.2 eV and 25%, with differences under 50% off and 85% right in sign). Trends between faces are barely tested. No measured case had a halogen, a precursor or a large ligand, or was on Mo or a compound.", "That check is of clean faces. Among spectators only two values were checked, water's binding among O on Ru and CO's barrier to burning among O on Rh (with 0.44 of a layer, against the measured 0.5), and the mean absolute error was 0.18 eV (20% of the mean size) in rev-vdW-DF2, 0.33 (37%) in r²SCAN+rVV10, 0.18 (21%) in optB88-vdW and 0.27 (30%) in RPBE. These are too few for a pass.", "A lower arrangement may exist. A fragment that is no step's reactant has seldom had such a start.", "Of 161 random states and tops on covered faces, a search twice as long from another seed found one lower by over 0.1 eV for 29 (18%), by 1.12 eV at most, and only a higher one for 25. It found one for 1 of the 2 that had none.", "In 14 random cases with no spin in the narrower cells, VASP's r²SCAN+rVV10 gave the saddles' heights over their two ends within 0.008 eV of this program's on average (1.0% of their mean size), and 0.04 eV at worst."], "search": "The learned potential PET-MAD relaxed 56 starts, and then 32 changes to the lowest. Another learned potential relaxed the lowest again. DFT relaxed 5 of the proposed structures.", "reaction": "CO(g) → CO*", "its_energy_eV": {"covered": {"rev-vdW-DF2": -0.93, "r²SCAN+rVV10": -1.12, "optB88-vdW": -0.8, "RPBE": 0.01, "range": "1.13 eV, 158% of their mean size (0.32 eV without RPBE)", "signs": "too near zero to tell"}, "clean": {"rev-vdW-DF2": -1.97, "r²SCAN+rVV10": -2.17, "optB88-vdW": -1.91, "RPBE": -1.45}}, "rise_from_the_clean_face_eV": {"rev-vdW-DF2": 1.04, "r²SCAN+rVV10": 1.04, "optB88-vdW": 1.11, "RPBE": 1.46, "range": "0.42 eV, 36% of their mean size (0.07 eV without RPBE)", "signs": "agree"}, "in_rev-vdW-DF2": {"bonded": "C to 2 Mo", "bonded_on_the_clean_face": "C to 2 Mo; O to 1 Mo", "bonds_to_the_slab_Å": {"C1–Mo(s)": [2.03, 2.59]}, "own_bonds_Å": {"C1–O2": 1.16}, "bader_charge_e": -0.42, "bader_charges_e": {"C1": 0.63, "O2": -1.04}, "work_function_eV": {"the_layer_alone": 6.63, "with_it": 6.75}, "wavenumbers_cm-1": "120 145 351 387 433 1887", "to_the_nearest_spectators_Å": ["C1–C(l) 2.86", "C1–C(l) 2.89", "C1–C(l) 2.94"], "structure_Å": "C1 0.00 0.00 1.77; O2 0.33 -0.06 2.88; Mo(s) -0.93 0.29 0.00; Mo(s) 1.76 0.26 -0.11; C(l) 0.96 -2.69 1.68; C(l) -1.66 2.36 1.96; C(l) -2.89 -0.54 1.81"}, "run_times": ["a search for a fragment's layers with the learned potential PET-MAD (104 atoms): 2,762 s on 16 vCPUs (AMD EPYC).", "anneals by molecular dynamics, and relaxations with a learned potential, and not DFT (88 atoms): 91 s on one shared H100.", "relaxations with a learned potential, and not DFT, 2 runs (88 to 90 atoms): 1 to 2 s each on one shared H100.", "rev-vdW-DF2 relaxation of a slab in our DFT code, 9 runs (88 to 90 atoms): 81 to 283 s each on 16 vCPUs (AMD EPYC, Intel Xeon).", "rev-vdW-DF2 single point on a slab in our DFT code, with a search for lower electronic states, 4 runs (88 to 90 atoms): 35 to 482 s each on 16 vCPUs (AMD EPYC, Intel Xeon).", "a search for a fragment's poses with the learned potential PET-MAD (66 atoms): 71 s on 16 vCPUs (AMD EPYC).", "a search for a fragment's poses among spectators with the learned potential PET-MAD (90 atoms): 250 s on 16 vCPUs (AMD EPYC).", "r²SCAN+rVV10 single point on a slab in our DFT code, with a search for lower electronic states, 2 runs (88 to 90 atoms): 129 to 703 s each on 16 vCPUs (AMD EPYC, Intel Xeon).", "optB88-vdW single point on a slab in our DFT code, with a search for lower electronic states, 2 runs (88 to 90 atoms): 55 to 67 s each on 16 vCPUs (AMD EPYC, Intel Xeon).", "RPBE single point on a slab in our DFT code, with a search for lower electronic states, 2 runs (88 to 90 atoms): 42 to 43 s each on 16 vCPUs (AMD EPYC).", "rev-vdW-DF2 force constants of an adsorbate by finite differences in our DFT code (90 atoms): 435 s on 16 vCPUs (Intel Xeon)."]}